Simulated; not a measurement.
{"formula": "Ba7Ir12B12", "space_group": "R-3m", "property": "orbital make-up of the electronic states", "method": {"name": "r²SCAN, with Löwdin's projections of the states", "program": "our DFT code", "known_error": "In our tests on 61 crystals, our DFT code and VASP agreed within 0.05 eV on a centre and 1 point on a share nine times in ten, but another choice of orbitals often changes a share by 10 to 60% of itself, and typically moves a centre by 0.1 eV, or by 0.3 for an early metal's d and 0.7 for a metal's p."}, "notes": ["Our DFT code projects the states on free atoms' orbitals, made orthogonal by Löwdin's method, and our own script averages over energy, so counts and shares are approximate.", "A shell's centre is the mean energy of the middle 80% of its filled states, over all its element's atoms, and its marks are the means around their 10% and 90% points. Its count includes its share of the bonds, so a formally empty shell has one too.", "Energies are from the Fermi level, and states are counted down to −12 eV, or −17 for Ba 5p and B 2p. A shell may have gaps between its marks, so its centre is a mean and needn't be a level. Weight in a distant band can pull a mark far out, and the centre too.", "Densities of states are of both spins, and are converged to about 5%, except beside narrow peaks and in dips. Those at the Fermi level are averaged over about 0.1 eV, so beside a steep edge they take in its tail.", "The rest of the states lies in shells that aren't named, such as most elements' outer s, or in no orbital, as between the atoms. Most metals' empty p shells aren't projected on, so their neighbours' counts and shares take in part of that weight.", "The empty d shell of Ba is projected on for the shares, and not for the counts.", "The d shell of Ba is wide enough to take in part of the neighbours' states, so its weight at the Fermi level can be too high.", "These states are calculated without spin–orbit coupling, which would split Ba 5p and Ir 5d.", "The remaining notes are on the crystal's structure and ground state.", "r²SCAN can give a metal moments that are too large, or that the real one lacks, and can choose the wrong order."], "caution": "The crystal's structure or ground state is in some doubt; see the notes after the results.", "values": {"filled_shells": {"Ba 5p": {"electrons_per_atom": 6.0, "centre_eV": -13.72, "lower_mark_eV": -14.3, "upper_mark_eV": -12.8}, "Ir 5d": {"electrons_per_atom": 8.0, "centre_eV": -3.37, "lower_mark_eV": -6.6, "upper_mark_eV": -1.4}, "B 2p": {"electrons_per_atom": 2.6, "centre_eV": -4.15, "lower_mark_eV": -7.9, "upper_mark_eV": -1.0}}, "states_at_the_fermi_level_per_eV_per_atom": 0.24, "mean_states_per_eV_per_atom_in_ranges_from_the_fermi_level": {"−1.5 to 0 eV": 0.39, "−0.3 to 0 eV": 0.22, "0 to 0.3 eV": 0.29, "0 to 1.5 eV": 0.38}, "shares_at_the_fermi_level_percent": {"Ir 5d": 40, "B 2p": 24, "Ba 5d": 24, "the rest": 12}, "states_at_the_fermi_level_per_eV_per_atom_of_its_element": {"Ba 5d": 0.26, "Ir 5d": 0.25, "B 2p": 0.15}}, "structure": {"cell": {"a": 15.334, "c": 8.385}, "sites": [["Ba", "3a", 0, 0, 0], ["Ba", "18h", 0.1014, 0.8986, 0.6909], ["Ir", "18g", 0.3305, 0, 0.5], ["Ir", "18h", 0.1266, 0.8734, 0.1378], ["B", "18f", 0.2272, 0, 0], ["B", "18f", 0.4404, 0, 0]], "relaxed_in": "r²SCAN", "starting_structure": "a measured one from the Crystallography Open Database"}, "ground_state": {"method": "r²SCAN", "program": "our DFT code", "energy_above_hull_meV_per_atom": 0, "magnetic_order": "ferromagnetic", "kind_of_order_is_decided_in_this_method": false}, "notes_on_the_results": {"notes": ["Within 1.5 eV of the Fermi level the density of states, per eV and atom and averaged over about 0.1 eV, is highest (0.64) at +1.40 eV. Within 1.5 eV of the Fermi level it is lowest (0.23) at −0.10 eV.", "The remaining notes are on the crystal's structure and ground state.", "The magnetic order is undecided, since no order with opposed spins was tried."]}, "run_times": {"this_property": ["Our DFT code, r²SCAN single point with density of states, 2 runs (31 atoms, 5×5×5 k-mesh, 10×10×10 k-mesh for the density of states, spin-polarised): 5.2 to 7.5 min each on 16 vCPUs (AMD EPYC).", "Of these, the runs added for the analysis of the shells (methods run: r²SCAN) used 2.0 vCPU-hours.", "Of these, the runs added for the analysis of the Fermi level (methods run: r²SCAN) used 84 vCPU-minutes.", "A calculation may also rest on runs that weren't added for it."]}}